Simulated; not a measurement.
{"formula": "C3H3NOS2", "space_group": "P2_1/c", "property": "spin–orbit splittings at the band edges", "method": {"name": "r²SCAN with spin–orbit coupling", "program": "dft", "known_error": "In our tests on 11 semiconductors with no atom heavier than tellurium, r²SCAN's split-off energies were typically 5% under the measured ones (in Carrier and Wei, arXiv:cond-mat/0403409), while its gaps are usually too narrow, and its spin splittings have had only one test against measurement (Sakano et al., arXiv:1205.3005)."}, "notes": ["The bands, and so the gap, were made self-consistent with spin–orbit coupling, with no atom moved.", "The crystal has an inversion, which with time reversal keeps every level twofold, so no band's spins are split.", "The remaining notes are on the crystal's structure and ground state.", "In a crystal of molecules, the gap in r²SCAN+rVV10 was typically 35 to 45% narrower than by G₀W₀ in our tests."], "structure": {"cell": {"a": 7.147, "b": 7.484, "c": 10.767, "beta": 117.21}, "sites": [["C", "4e", 0.0051, 0.1247, 0.3646], ["C", "4e", 0.2293, 0.6625, 0.6281], ["C", "4e", 0.384, 0.7087, 0.2304], ["H", "4e", 0.0978, 0.1405, 0.9849], ["H", "4e", 0.4825, 0.7245, 0.8294], ["H", "4e", 0.486, 0.6556, 0.1884], ["O", "4e", 0.2783, 0.5256, 0.5885], ["N", "4e", 0.0262, 0.7187, 0.5828], ["S", "4e", 0.2316, 0.5325, 0.2548], ["S", "4e", 0.2381, 0.0345, 0.4096]], "relaxed_in": "r²SCAN+rVV10", "starting_structure": "a measured one from the Crystallography Open Database"}, "values": {"r²SCAN_gap_without_the_coupling_eV": 2.69, "r²SCAN_gap_with_the_coupling_eV": 2.69, "valence_top_at": "Γ", "conduction_bottom_at": "Γ", "valence_spin_splitting_meV": 0, "valence_spin_splitting_coefficient_α_eV_Å": 0, "conduction_spin_splitting_meV": 0, "conduction_spin_splitting_coefficient_α_eV_Å": 0}, "ground_state": {"method": "r²SCAN+rVV10", "program": "dft", "energy_above_hull_meV_per_atom": 171, "magnetic_order": "none"}, "notes_on_the_results": {"notes": ["Without the coupling, neither edge is a threefold level that lies clear of the other bands, so no split-off energy is given."]}, "run_times": {"this_property": ["r²SCAN single point (40 atoms, 24 k-points): 13 s on 4 vCPUs (AMD EPYC).", "r²SCAN single point (40 atoms, 72 k-points): 10 s on 16 vCPUs (AMD EPYC).", "r²SCAN single point with band energies, 2 runs (40 atoms, 24 k-points): 7 s (bands at 5 k-points) and 13 s (bands at 55 k-points) on 16 vCPUs (AMD EPYC).", "r²SCAN+SOC single point with band energies (40 atoms, 24 k-points, with a search for the band edges over many further k-points): 19 s on 16 vCPUs (AMD EPYC).", "Together these used 14 vCPU-minutes."]}}